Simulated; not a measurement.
{"formula": "Cu2UO2(PO4)2", "space_group": "C2/m", "property": "relaxed structure and formation energy", "method": {"name": "r²SCAN", "program": "dft", "known_error": "On compounds of Pa to Cm in our tests, with or without rVV10, it missed over 50 measured formation enthalpies by 0.07 to 0.08 eV per atom and 147 volumes by 2.2% on average."}, "notes": ["The values with spin–orbit coupling rest on a further run, with no atom moved and the spins started along c. All the others leave it out. With Pa to Cm we haven't tested the coupling's effect on the formation energy against measurement, and it can differ much between functionals and between programs.", "The hull is built from a list of measured and predicted phases of these elements, in the same method. Most of those were relaxed by a learned potential and then loosely by DFT, which in a few left the potential's cell as it was.", "In our tests the cohesive energies of 22 transition metals missed by 0.4 eV per atom on average, and a compound carries its elements' errors in proportion.", "In our tests the cohesive energies of Th to Cm missed by up to 1 eV per atom.", "A label such as O1 counts that element's sites, in the structure's order.", "Our list of phases has no other structure of this formula, so none was compared.", "Uranium has no stable isotope, so this crystal is radioactive.", "Its gap is called direct or indirect in the zone of the magnetic cell, which is twice as large as the crystal's primitive cell and folds its bands.", "r²SCAN can choose the wrong magnetic order, or give one to a crystal that really has none."], "caution": "Some of these results are doubtful; see the notes after them.", "values": {"formation_energy_eV_per_atom": -2.232, "energy_above_hull_meV_per_atom": 0, "cohesive_energy_eV_per_atom": 5.46, "band_gap_eV": 1.76, "gap_is_direct": false, "least_direct_gap_eV": 1.87, "density_g_per_cm3": 4.97, "volume_Å3_per_atom": 13.06, "magnetic_order": "antiferromagnetic", "kind_of_order_is_decided_in_this_method": true, "net_moment_μB_per_formula_unit": 0.0, "formation_energy_with_spin_orbit_eV_per_atom": -2.241, "band_gap_with_spin_orbit_eV": 1.67, "dimensions_of_bonding": 3, "is_polar": false, "nearest_neighbours_Å": {"P–O": 1.51, "U–O": 1.81, "Cu–O": 1.96}, "neighbours": {"Cu": "6 O (4 at 1.96 and 2 at 2.57 Å)", "U": "6 O (2 at 1.81 and 4 at 2.26 Å, the nearest two 180° apart) [UO₆ octahedron, uneven bonds]", "P": "4 O (2 at 1.51, 1 at 1.56 and 1 at 1.57 Å)", "O1": "1 U at 1.81 Å and 2 Cu at 2.57 Å", "O2 and O3": "1 P at 1.56 to 1.57 Å and 2 Cu at 1.96 Å", "O4": "1 P at 1.51 Å and 1 U at 2.26 Å"}, "shortest_distances_of_other_pairs_Å": {"Cu–Cu": 2.89, "Cu–U": 3.95}, "lowest_mixture_of_other_formulas": [{"formula": "Cu3(PO4)2", "space_group": "P-1", "share_of_atoms": 0.578, "formation_energy_eV_per_atom": -1.667, "structure_is_from": "the Materials Project"}, {"formula": "U2O3(PO4)2", "space_group": "I4/mmm", "share_of_atoms": 0.333, "formation_energy_eV_per_atom": -2.841, "structure_is_from": "our own calculations"}, {"formula": "UO3", "space_group": "I4/mmm", "share_of_atoms": 0.089, "formation_energy_eV_per_atom": -3.24, "structure_is_from": "our own calculations"}], "energy_above_that_mixture_meV_per_atom": -34}, "structure": {"cell": {"a": 14.124, "b": 5.775, "c": 5.036, "beta": 107.42}, "sites": [["Cu", "4e", 0.25, 0.25, 0], ["U", "2c", 0, 0, 0.5], ["P", "4i", 0.3502, 0, 0.5822], ["O", "4i", 0.0928, 0, 0.8365], ["O", "4i", 0.2796, 0, 0.276], ["O", "4i", 0.284, 0, 0.7806], ["O", "8j", 0.0878, 0.2815, 0.3671]], "relaxed_in": "r²SCAN", "before_relaxation": {"source": "a calculated one from the Materials Project", "space_group": "C2/m", "cell": {"a": 14.295, "b": 5.826, "c": 5.09, "beta": 106.36}, "sites": [["Cu", "4e", 0.25, 0.25, 0], ["U", "2c", 0, 0, 0.5], ["P", "4i", 0.3504, 0, 0.5783], ["O", "4i", 0.09, 0, 0.8366], ["O", "4i", 0.281, 0, 0.2758], ["O", "4i", 0.2837, 0, 0.7776], ["O", "8j", 0.0884, 0.2816, 0.3727]]}}, "notes_on_the_results": {"notes": ["A learned potential took the relaxation's first steps, and DFT finished it. Its relaxation looked for no distortion of lower symmetry, except any that an order of spins or orbitals brings. A separate calculation of its harmonic phonons, in the same method, gave an imaginary mode. That may mean that the crystal would distort at 0 K, but in a metal or a magnet it can also be only an error of that calculation. These values are for the structure as given.", "Through its 6 O, Cu shares faces with 2 Cu, and corners with 2 U and 4 P. Through its 6 O, U shares corners with 4 Cu and 4 P. Through its 4 O, P shares corners with 4 Cu and 2 U.", "The formation energy is relative to fcc Cu, α-U, black P (measured enthalpies usually start from red P or else from white P, which lies higher) and O₂ molecules.", "The relaxed crystal is itself among the listed phases, one from the Materials Project, and the Materials Project or the COD lists a sample in its space group.", "Without a U, the gap in r²SCAN of a compound with moments on an open d shell can be several times too narrow."]}, "run_times": {"relaxation_and_ground_state": ["r²SCAN single point, 8 runs (15 atoms): from 7 s (48 k-points, light settings) to 55 s (60 k-points, spin-polarised, light settings) on 4 vCPUs, summing to 3.9 min.", "r²SCAN single point, 11 runs (spin-polarised): from 10 s (30 atoms, 24 k-points, light settings) to 50 s (30 atoms, 120 k-points) on 16 vCPUs (AMD EPYC), summing to 3.6 min.", "r²SCAN relaxation, 2 runs (spin-polarised, 8 steps): 42 s (15 atoms, 48 k-points) and 1.7 min (30 atoms, 30 k-points) on 16 vCPUs (AMD EPYC).", "r²SCAN single point with band energies, 3 runs (30 atoms, spin-polarised): from 29 s (25 k-points, bands at 12 k-points) to 74 s (120 k-points, bands at 64 k-points) on 16 vCPUs (AMD EPYC), summing to 2.7 min.", "r²SCAN+SOC single point with band energies (30 atoms, 25 k-points, bands at 12 k-points): 3.1 min on 16 vCPUs (AMD EPYC).", "Together these used 3.4 vCPU-hours."]}}